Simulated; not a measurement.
{"formula": "Rb2TaI2Br4", "space_group": "Fmmm", "property": "effective masses", "method": {"name": "r²SCAN+rVV10 without spin–orbit coupling or phonons, as the bare bands' conductivity masses, averaged over each edge's carriers at 300 K", "program": "Our DFT code and BoltzTraP2 26.3.1", "known_error": "We have no test on magnets or on bands as narrow as its holes', whose masses depend strongly on the functional, and whose real carriers often hop as small polarons."}, "notes": ["A carrier's mass is the harmonic mean over directions.", "The distance to the next band is the least at one k-point, among the states within 0.1 eV of the edge.", "Spin–orbit coupling on its heavy atoms can change the masses markedly.", "The moments are held in their order, which a real crystal may have lost at 300 K. Another order, even of nearly the same energy, can halve or double a heavy mass.", "Values are capped at 50 mₑ. A heavier mass is only rough, and the interpolation's noise can make it far too light.", "The remaining notes are on the crystal's structure and ground state.", "Without a U, the gap in r²SCAN+rVV10 of a compound with moments on an open d shell can be several times too narrow.", "The magnetic orders were compared without spin–orbit coupling, which is strong on Ta, and can change which is lowest.", "r²SCAN+rVV10 can choose the wrong magnetic order, or give one to a crystal that really has none."], "caution": "Some of these results are doubtful; see the notes after them.", "values": {"electron_mass_mₑ": 1.2, "electron_masses_by_direction_mₑ": {"along c": 0.7, "along a": 0.91, "along b": "over 50"}, "electron_density_of_states_mass_mₑ": 2.0, "effective_density_of_conduction_states_at_300_K_per_cm3": 7e+19, "distance_to_the_next_conduction_band_of_its_spin_eV": 0.22, "hole_mass_mₑ": 11, "hole_masses_by_direction_mₑ": {"along c": 7.6, "along b": 8.2, "along a": "over 50"}, "hole_density_of_states_mass_mₑ": 10, "effective_density_of_valence_states_at_300_K_per_cm3": 8.1e+20, "distance_to_the_next_valence_band_of_its_spin_eV": 1.53}, "structure": {"cell": {"a": 10.167, "b": 11.055, "c": 11.286}, "sites": [["Rb", "8f", 0.25, 0.25, 0.25], ["Ta", "4a", 0, 0, 0], ["I", "8i", 0, 0, 0.2495], ["Br", "8g", 0.2476, 0, 0], ["Br", "8h", 0, 0.2348, 0]], "relaxed_in": "r²SCAN+rVV10", "starting_structure": "a calculated one, made by putting other elements into a structure from the Materials Project or the Crystallography Open Database and relaxing it with the learned potential PET-OMat"}, "ground_state": {"method": "r²SCAN+rVV10", "program": "our DFT code", "energy_above_hull_meV_per_atom": 3, "magnetic_order": "antiferromagnetic"}, "repeats": [{"of": "a calculation of effective masses", "report": ["Carrier masses, on the structure that our DFT code relaxed, by BoltzTraP2 on VASP's bands in r²SCAN+rVV10 without spin–orbit coupling, whose gap is 0.38 eV. They are averaged over the carriers in all of a band edge's valleys at 300 K, with one relaxation time.", "Electrons: 0.70 mₑ along c, 0.91 along a and 3500 along b, with a harmonic mean of 1.19. Their density-of-states mass, with all bands and valleys, is 1.98 mₑ. At the edge's own wavevector, the next band of its spin lies 0.38 eV higher. Among the states within 0.1 eV of the edge, that vertical distance falls to about 0.22 eV.", "Holes: 7.60 mₑ along c, 8.28 along b and 110 along a, with a harmonic mean of 11.5. Their density-of-states mass, with all bands and valleys, is 10.1 mₑ. At the edge's own wavevector, the next band of its spin lies 1.61 eV lower. Among the states within 0.1 eV of the edge, that vertical distance falls to about 1.52 eV.", "A mass over 50 mₑ is only rough, and the interpolation's noise can make it far too light.", "The magnetic cell is twice as large as the crystal's primitive cell. That folds the bands, so the next band can be the same one, brought from another wavevector.", "Each run chooses its own uniform k-mesh, which here has 96 points, so part of any difference from another run may be the mesh's."], "run_times": {"this_calculation": ["BoltzTraP2, band interpolation and Boltzmann transport (18 atoms, 8 bands, 186 irreducible k-points): 3 s on 4 vCPUs (AMD EPYC)."]}}], "notes_on_the_results": {"notes": ["Electrons: 0.70 mₑ along c, 0.91 along a and 3500 along b, with a harmonic mean of 1.18. Their density-of-states mass, with all bands and valleys, is 1.98 mₑ. At the edge's own wavevector, the next band of its spin lies 0.38 eV higher. Among the states within 0.1 eV of the edge, that vertical distance falls to about 0.22 eV.", "Holes: 7.57 mₑ along c, 8.25 along b and 110 along a, with a harmonic mean of 11.4. Their density-of-states mass, with all bands and valleys, is 10.1 mₑ. At the edge's own wavevector, the next band of its spin lies 1.63 eV lower. Among the states within 0.1 eV of the edge, that vertical distance falls to about 1.53 eV.", "The gap of these bands, 0.37 eV, is well under HSE06's, 1.20, so their edges may be other states than the real ones, or have other shapes.", "The magnetic cell is twice as large as the crystal's primitive cell. That folds the bands, so the next band can be the same one, brought from another wavevector."]}, "run_times": {"this_property": ["Our DFT code, r²SCAN+rVV10 single point with band energies, 5 runs (18 atoms, 64 k-points, spin-polarised): from 21 s (bands at 24 k-points) to 93 s (bands at 320 k-points) on 16 vCPUs (Intel Xeon), summing to 4.5 min.", "BoltzTraP2, band interpolation and Boltzmann transport (18 atoms, 8 bands, 186 irreducible k-points): 2 s on 4 vCPUs (AMD EPYC).", "Together these used 73 vCPU-minutes."]}}